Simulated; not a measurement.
{"formula": "K2Sm2USe6", "space_group": "C2/m", "property": "electric field gradients and quadrupole couplings", "method": {"name": "r²SCAN+rVV10", "program": "our DFT code", "known_error": "In our tests on 74 crystals, none a known magnet or with a U, 83 quadrupole couplings lay typically 10% from the measured ones, but small ones can be far off, and in four salts with nearly degenerate d orbitals Fe's Mössbauer splittings were mostly 1.6 to 3 times too large."}, "notes": ["The gradients are for atoms at rest. Vzz is the tensor's principal value of largest size. A coupling is the size of eQVzz/h, for the isotope's tabulated quadrupole moment Q (Stone, IAEA, INDC(NDS)-0833, 2021). A site's number counts its element's sites in the structure's order.", "Spin–orbit coupling is left out, which can move the gradients at and beside U. In our tests it moved some heavy elements' by next to nothing, and Bi's in Bi₂Se₃ by over half.", "Any hyperfine field from the 4f moments of Sm is left out.", "The remaining notes are on the crystal's structure and ground state.", "Sm is calculated as trivalent, with its 4f electrons held in the core, so their moment and levels are left out. Its PAW file is pslibrary's, regenerated with an added f projector that was set by agreement with VASP.", "Sm's empty 4f level may really lie below the conduction band, and narrow the gap.", "A partly filled 5f shell has several states in r²SCAN, and a calculation can end in one that is up to 0.1 eV per atom above the lowest, with another gap and another ranking of the magnetic orders.", "The ground state's moments on uranium are the spins alone, without the orbital moments that spin–orbit coupling brings. The real moments on uranium, and their order, may be quite different, or they may vanish.", "r²SCAN puts the filled 5f levels of uranium too high and the empty ones too low, so the real gap may be much wider than r²SCAN's.", "The ground state's values with spin–orbit coupling are our DFT code's without it, plus the changes that VASP finds in r²SCAN, since our DFT code can't add it with our PAW files that hold 4f electrons in the core.", "r²SCAN+rVV10 can choose the wrong magnetic order, or give one to a crystal that really has none."], "caution": "The crystal's structure or ground state is in some doubt; see the notes after the results.", "structure": {"cell": {"a": 7.295, "b": 12.627, "c": 8.032, "beta": 107.9}, "sites": [["K", "4g", 0, 0.169, 0], ["Sm", "4h", 0, 0.3334, 0.5], ["U", "2c", 0, 0, 0.5], ["Se", "4i", 0.2548, 0, 0.2941], ["Se", "8j", 0.2326, 0.1635, 0.7068]], "relaxed_in": "r²SCAN+rVV10", "starting_structure": "a calculated one from the Alexandria database"}, "values": {"sites": {"K": {"Vzz_1e21_V_per_m2": -1.14, "asymmetry": 0.08, "Vzz_axis": "at 43° to its shortest bond (to Se)", "isotope": "39K", "quadrupole_coupling_size_MHz": 1.67, "highest_NQR_line_MHz": 0.835}, "Sm": {"Vzz_1e21_V_per_m2": null}, "U": {"Vzz_1e21_V_per_m2": null}, "Se1": {"Vzz_1e21_V_per_m2": -1.52, "asymmetry": 0.22}, "Se2": {"Vzz_1e21_V_per_m2": -1.4, "asymmetry": 0.49}}}, "ground_state": {"method": "r²SCAN+rVV10", "program": "our DFT code", "energy_above_hull_meV_per_atom": 15, "magnetic_order_without_4f_moments": "antiferromagnetic"}, "notes_on_the_results": {"notes": ["In 10²¹ V/m², Vzz comes out as +3.45 (asymmetry 0.17) at Sm. That isn't given as a value, since the 4f electrons are frozen as a round shell, which leaves out their own gradient.", "In 10²¹ V/m², Vzz comes out as +6.52 (asymmetry 0.54) at U. That isn't given as a value, since the f shell may be partly filled, and this calculation can't be relied on for which of its orbitals are filled.", "The gradients are those of the magnetic state, whose order, uneven filling of the orbitals or slight distortion can give a site a gradient or an asymmetry that the structure's symmetry forbids. Where it makes a site's atoms differ, the largest is given. Vzz runs from −1.40 to −0.95 at Se2. An NQR line leaves out the hyperfine field of that order, which would split it.", "The remaining notes are on the crystal's structure and ground state.", "In its magnetic order, a distortion strains the crystal by up to 0.2%, which is averaged out in the structure that is given."]}, "run_times": {"this_property": ["Our DFT code, r²SCAN+rVV10 single point with electric field gradients (22 atoms, 60 k-points, spin-polarised): 11 min on 32 vCPUs (Intel Xeon)."]}}